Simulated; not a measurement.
{"formula": "La4Pd12Zn", "space_group": "Im-3m", "property": "relaxed structure and formation energy", "method": {"name": "r²SCAN", "program": "dft", "known_error": "On alloys and other crystals with few anions or none in our tests, it missed measured formation enthalpies by 0.05 eV per atom and volumes by 1.5% on average. Its competing phases and elements may have used any of our builds. Put on one zero, their energies agreed within 0.13 meV per atom in nine of ten, but about one magnetic run in fifty ended in another state."}, "notes": ["A learned potential took the relaxation's first steps, and DFT finished it. No distortion of lower symmetry was looked for, except any that an order of spins or orbitals brings, so the crystal may be unstable against one.", "The hull is built from a list of measured and predicted phases of these elements, in the same method. Most of those were relaxed by a learned potential and then loosely by DFT, which in a few left the potential's cell as it was.", "In our tests the cohesive energies of 22 transition metals missed by 0.4 eV per atom on average, and a compound carries its elements' errors in proportion.", "The states at the Fermi level are averaged over about 0.1 eV.", "A label such as Pd1 counts that element's sites, in the structure's order.", "The formation energy is relative to double hcp La, fcc Pd (ferromagnetic in r²SCAN, unlike the real metal; the moments lower that metal by about 10 meV per Pd atom) and hcp Zn.", "Our list of phases has no other structure of this formula, so none was compared."], "structure": {"cell": {"a": 8.586}, "sites": [["La", "8c", 0.25, 0.25, 0.25], ["Pd", "12d", 0.25, 0, 0.5], ["Pd", "12e", 0.289, 0, 0], ["Zn", "2a", 0, 0, 0]], "relaxed_in": "r²SCAN", "before_relaxation": {"source": "a guess, made by putting other elements into another crystal's structure, and relaxing or resizing it with learned potentials", "space_group": "Im-3m", "cell": {"a": 8.607}, "sites": [["La", "8c", 0.25, 0.25, 0.25], ["Pd", "12d", 0.25, 0, 0.5], ["Pd", "12e", 0.2895, 0, 0], ["Zn", "2a", 0, 0, 0]]}}, "values": {"formation_energy_eV_per_atom": -0.84, "energy_above_hull_meV_per_atom": 0, "cohesive_energy_eV_per_atom": 4.75, "band_gap_eV": 0.0, "states_at_fermi_level_per_eV_per_atom": 0.14, "unenhanced_sommerfeld_coefficient_mJ_per_K2_per_mol_of_atoms": 0.32, "density_g_per_cm3": 9.96, "volume_Å3_per_atom": 18.62, "magnetic_order": "none", "dimensions_of_bonding": 3, "is_polar": false, "nearest_neighbours_Å": {"Pd–Zn": 2.48, "Pd–Pd": 2.81, "La–Pd": 3.04}, "neighbours": {"La": "12 Pd (6 at 3.04 and 6 at 3.05 Å) [cuboctahedron]", "Pd1": "8 Pd (4 at 2.81 and 4 at 3.04 Å) and 4 La at 3.04 Å [cuboctahedron]", "Pd2": "1 Zn at 2.48 Å, 4 Pd at 2.81 Å and 4 La at 3.05 Å", "Zn": "6 Pd at 2.48 Å [octahedron]"}, "shortest_distances_of_other_pairs_Å": {"La–Zn": 3.72}, "lowest_mixture_of_other_formulas": [{"formula": "LaPd3", "space_group": "Pm-3m", "share_of_atoms": 0.654, "formation_energy_eV_per_atom": -0.82, "structure_is_from": "the Materials Project"}, {"formula": "LaPd4Zn", "space_group": "Cmmm", "share_of_atoms": 0.196, "formation_energy_eV_per_atom": -0.753, "structure_is_by_analogy": true}, {"formula": "La6Pd13Zn4", "space_group": "Im-3m", "share_of_atoms": 0.15, "formation_energy_eV_per_atom": -0.825, "structure_is_from": "the Materials Project"}], "energy_above_that_mixture_meV_per_atom": -32}, "notes_on_the_results": {"notes": ["The relaxed crystal is itself among the listed phases, one built by analogy with a form of La₄Pd₁₂Hg.", "No moments survive from a start with parallel spins.", "It has no gap, as the valence and conduction bands overlap, by at least 0.36 eV."]}, "run_times": {"relaxation_and_ground_state": ["The learned potential PET-MAD, first guess at the structure, which DFT may not use (17 atoms): 11 s on 4 vCPUs (AMD EPYC).", "r²SCAN single point, 3 runs (17 atoms): from 12 s (3×3×3 k-mesh, spin-polarised) to 22 s (7×7×7 k-mesh) on 4 vCPUs (AMD EPYC), summing to 46 s.", "r²SCAN relaxation (17 atoms, 3×3×3 k-mesh, 5 steps): 13 s on 4 vCPUs (AMD EPYC).", "r²SCAN single point with band energies, 3 runs (17 atoms, 6×6×6 k-mesh): from 12 s (bands at 47 k-points) to 19 s (bands at 109 k-points) on 16 vCPUs (AMD EPYC), summing to 46 s.", "r²SCAN single point with band energies (17 atoms, 6×6×6 k-mesh, bands at 21 k-points): 28 s on 4 vCPUs (AMD EPYC).", "Together these used 19 vCPU-minutes."]}}